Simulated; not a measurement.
{"formula": "W3Ru", "space_group": "Pm-3n", "property": "Bader charges", "method": {"name": "r²SCAN, with Bader's analysis of the density", "program": "our DFT code", "known_error": "In our tests on over 100 crystals, our DFT code's and VASP's mean charges of an element differed by 0.01 e in the median, and by about 0.3 e at most, in perchlorates, where our DFT code's match a calculation with all the electrons."}, "notes": ["A Bader charge is not an oxidation state: in a salt it's usually smaller, and in an alloy it also counts how the atoms share the space.", "Our own script averages the atoms' charges, and gives any maximum of the density on a bond between two like atoms of a non-metal or metalloid to those atoms.", "Electrons between the atoms, as in an electride, count as an atom's unless the density has a maximum there.", "The values leave out spin–orbit coupling."], "values": {"mean_charges_e": {"W": 0.32, "Ru": -0.96}, "mean_basin_volumes_Å3": {"W": 15.1, "Ru": 16.5}}, "structure": {"cell": {"a": 4.98}, "sites": [["W", "6c", 0.25, 0, 0.5], ["Ru", "2a", 0, 0, 0]], "relaxed_in": "r²SCAN", "starting_structure": "a calculated one from the Alexandria database"}, "ground_state": {"method": "r²SCAN", "program": "our DFT code", "energy_above_hull_meV_per_atom": 123, "magnetic_order": "none"}, "run_times": {"this_property": ["Our DFT code, r²SCAN single point with Bader charges (8 atoms, 686 k-points): 19 s on 4 vCPUs (Intel Xeon)."]}}